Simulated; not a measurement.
{"formula": "CsSb2O4(PO4)", "space_group": "C2/m", "property": "Mössbauer parameters", "of": {"nucleus": "121Sb"}, "method": {"name": "r²SCAN", "program": "dft", "known_error": "In our tests its isomer shifts missed 16 measured ones by 0.5 mm/s on average, and its quadrupole couplings missed 83 measured ones of various elements, three of them Sb's, by 10% in the median."}, "notes": ["The parameters are for atoms at rest. Velocities are for the γ ray of 37.13 keV. The coupling is eQVzz, for the ground level's tabulated quadrupole moment Q of −543 mb (Stone, IAEA, INDC(NDS)-0833, 2021). A site's number counts its element's sites in the structure's order.", "The isomer shift is against InSb, from the density at the nucleus by a straight line that is fitted to the measured shifts of 16 sites. In our tests that line put InSb itself at +0.47 mm/s, and not at zero. How well it ranks similar crystals hasn't been tested.", "Spin–orbit coupling is left out, which can move the gradients at and beside Sb. In our tests it moved some heavy elements' by next to nothing, and Bi's in Bi₂Se₃ by over half.", "The remaining notes are on the crystal's structure and ground state.", "The gap in r²SCAN is typically 20 to 30% too narrow, by our tests."], "values": {"sites": {"Sb1": {"isomer_shift_mm_per_s": 8.12, "quadrupole_coupling_mm_per_s": -9.38, "Vzz_1e21_V_per_m2": 21.4, "asymmetry": 0.3, "Vzz_axis": "towards a neighbouring O"}, "Sb2": {"isomer_shift_mm_per_s": 8.37, "quadrupole_coupling_mm_per_s": -10.76, "Vzz_1e21_V_per_m2": 24.5, "asymmetry": 0.23, "Vzz_axis": "towards a neighbouring O"}, "Sb3": {"isomer_shift_mm_per_s": 8.81, "quadrupole_coupling_mm_per_s": -8.23, "Vzz_1e21_V_per_m2": 18.8, "asymmetry": 0.28, "Vzz_axis": "towards a neighbouring O"}}, "mean_isomer_shift_mm_per_s": 8.53}, "structure": {"cell": {"a": 18.278, "b": 7.196, "c": 13.759, "beta": 120.42}, "sites": [["Cs", "4i", 0.1115, 0, 0.4276], ["Cs", "4i", 0.1364, 0, 0.9146], ["Sb", "4i", 0.3732, 0, 0.2295], ["Sb", "4i", 0.451, 0, 0.7363], ["Sb", "8j", 0.2057, 0.2511, 0.2307], ["P", "4i", 0.3413, 0, 0.4375], ["P", "4i", 0.3928, 0, 0.0038], ["O", "4i", 0.161, 0, 0.1897], ["O", "4i", 0.2478, 0, 0.7251], ["O", "4i", 0.338, 0, 0.0601], ["O", "4i", 0.39, 0, 0.5644], ["O", "4i", 0.4038, 0, 0.3936], ["O", "4i", 0.4872, 0, 0.0928], ["O", "8j", 0.0351, 0.3217, 0.7401], ["O", "8j", 0.1188, 0.2943, 0.2705], ["O", "8j", 0.127, 0.3233, 0.068], ["O", "8j", 0.2065, 0.2973, 0.808], ["O", "8j", 0.2153, 0.3245, 0.6042]], "relaxed_in": "r²SCAN", "starting_structure": "a measured one from the Crystallography Open Database"}, "ground_state": {"method": "r²SCAN", "program": "dft", "energy_above_hull_meV_per_atom": 0, "magnetic_order": "none"}, "notes_on_the_results": {"notes": ["By Löwdin's projections, Sb1's valence shell holds 0.98 s and 1.73 p electrons, of which the p orbital along the axis of Vzz holds 0.57 electrons, and the two across it 0.58 each on average; Sb2's valence shell holds 0.96 s and 1.72 p electrons, of which the p orbital along the axis of Vzz holds 0.56 electrons, and the two across it 0.58 each on average; Sb3's valence shell holds 0.95 s and 1.72 p electrons, of which the p orbital along the axis of Vzz holds 0.56 electrons, and the two across it 0.58 each on average. These counts move charge from anions to cations, so they compare only between sites with like neighbours, and to about 0.03 electron. In our tests an imbalance of under 0.2 electron followed the gradient poorly. In a few test crystals an s electron was worth about −19 mm/s of shift, and a p electron +1."]}, "run_times": {"this_property": ["r²SCAN single point with electric field gradients (48 atoms, 60 k-points): 17 s on 16 vCPUs (AMD EPYC).", "r²SCAN single point (48 atoms, 60 k-points): 28 s on 16 vCPUs (AMD EPYC).", "Together these used 12 vCPU-minutes."]}}